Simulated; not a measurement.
{"molecule": "NbO2Cl", "what": "The cross section and rate for the ionisation of chlorodioxoniobium by electrons, with its polarisability, in the gas", "formula": "ClNbO2", "about": "Each species is calculated as one molecule in vacuum, in its lowest form found. Molecules are chosen to fill series, and some have never been made.", "series": ["The ions of MO2Cl, in the gas", "The ions of NbO2X, in the gas", "The ions of NbOₙCl, in the gas"], "method": {"structure": "The lowest form found of the neutral, a singlet, from starts that the learned potential OrbMol-v2 proposed. It was relaxed in ωB97X-D3(BJ), in PySCF.", "cross_section": "The binary-encounter-Bethe (BEB) model of Kim and Rudd (Phys. Rev. A 50, 3954), a formula with no fitted constant, on the binding and kinetic energies of Hartree–Fock orbitals from PySCF 2.15.1. Those are in def2-TZVP. The level with the largest share (51%) of the orbital that ωB97X-D3(BJ)'s ion lacks is moved to ωB97M-V's vertical ionisation energy, as is any that lies above that, and the others keep Hartree–Fock's energies, which are often too deep. The rates depend strongly on those levels, so they're rougher than the peak. It's the total over all the ions that a collision gives, but leaves out excitation followed by autoionisation. Orbitals of like energies are listed together. Atoms beyond Ne have that basis uncontracted, and SBKJC core potentials, after Huo and Kim (Chem. Phys. Lett. 319, 576). Ionisation from those cores is left out.", "on_G₀W₀'s_levels": "The same sum, on ωB97X-D3(BJ)'s orbitals in that basis, with their binding energies from PySCF's G₀W₀ (density-fitted, by analytic continuation), and with no level moved. Each estimates a band of the photoelectron spectrum, without spin–orbit coupling, though beyond about 20 eV a real band often breaks up into satellites. Levels that DFT puts deeper than 40 eV only keep DFT's energies, and are marked so. A level's make-up is Löwdin's, in the free atoms' orbitals.", "dipole_and_polarisability": "ωB97M-V without its VV10 term, in PySCF, with all electrons in x2c-TZVPPall and diffuse functions. The polarisability is the electronic part alone, from the dipole in small static fields."}, "checks_against_measurements": ["On 1 measured peak cross section of a transition metal's compound, BEB on Hartree–Fock's levels is off by 0.30 Å² (2.0%), but that is too few to judge. BEB on G₀W₀'s levels is off by 9.7%.", "The rates, and the cross sections away from the peak, aren't checked.", "On 23 measured first photoelectron bands of transition metals' compounds (mostly closed shells), G₀W₀ is off by a mean of 0.25 eV (2.6%) and at most 0.7 eV, which passes the limit of 5% that was set beforehand. Their deeper levels aren't checked.", "On 16 measured polarisabilities (of hydrides, halides, three metallocenes and OsO4), ωB97M-V is off by a mean of 0.31 Å³ (3.6%), which passes the limit of 6% that was set beforehand, as do its trends. It had no case like this one, so this counts as unchecked."], "doubts": ["Some of these results are doubtful; see the notes after them."], "vertical_ionisation_energy_eV": {"ωB97M-V": 11.16, "PBE0-D3(BJ)": 10.95, "r²SCAN-D4": 10.82, "B2GP-PLYP-D3(BJ)": 11.48, "CCSD(T)": 11.22}, "Hartree–Fock_orbitals_[binding_eV,kinetic_eV,electrons]": [[12.8, 36.2, 2], [12.8, 44.5, 2, "moved to the ionisation energy"], [12.9, 47.4, 2], [13.3, 44.4, 2], [14.1, 48.3, 2], [14.6, 49.4, 2], [14.9, 37.4, 2], [15.7, 58.5, 2], [16.1, 52.0, 2], [29.4, 16.1, 2], [33.1, 81.9, 4], [49.4, 45.7, 4], [50.4, 45.0, 2], [78.6, 30.8, 2], [559.9, 794.6, 4]], "BEB_cross_section_Å²": {"12 eV": 0.0693, "15 eV": 0.744, "20 eV": 2.87, "30 eV": 5.83, "50 eV": 8.47, "70 eV": 9.3, "100 eV": 9.37, "200 eV": 7.84, "500 eV": 4.79, "1000 eV": 2.95}, "its_peak": {"eV": 86, "Å²": 9.44}, "BEB_rate_coefficient_for_Maxwellian_electrons_m³_per_s": {"kT = 2 eV": {"value": 1.1e-16, "with_the_methods'_highest_and_lowest_ionisation_energies": [9.9e-17, 1.2e-16]}, "kT = 3 eV": {"value": 1.2e-15, "with_the_methods'_highest_and_lowest_ionisation_energies": [1.1e-15, 1.3e-15]}, "kT = 5 eV": {"value": 9.6e-15, "with_the_methods'_highest_and_lowest_ionisation_energies": [9.3e-15, 9.9e-15]}, "kT = 10 eV": {"value": 5.7e-14, "with_the_methods'_highest_and_lowest_ionisation_energies": [5.6e-14, 5.8e-14]}}, "on_G₀W₀'s_levels": {"G₀W₀_levels_[binding_eV,kinetic_eV,electrons,make-up]": [[11.3, 64.9, 2, "96% O 2p"], [11.7, 43.3, 2, "56% Cl 3p, 40% O 2p"], [11.9, 31.6, 2, "82% Cl 3p"], [12.3, 43.4, 2, "52% O 2p, 40% Cl 3p"], [12.8, 46.5, 2, "41% O 2p, 33% Cl 3p"], [13.5, 52.6, 2, "63% O 2p, 32% Nb 4d"], [13.6, 40.4, 2, "41% Cl 3p, 35% O 2p"], [13.8, 56.3, 2, "57% O 2p, 24% Nb 4d"], [14.2, 49.4, 2, "56% O 2p, 31% Nb 4d"], [24.6, 16.4, 2, "91% Cl 3s"], [27.7, 83.6, 4, "80% O 2s"], [44.0, 45.2, 6, "93% Nb 4p", "DFT's"], [68.9, 30.9, 2, "96% Nb 4s", "DFT's"], [523.4, 793.9, 4, "100% O 1s", "DFT's"]], "BEB_cross_section_Å²": {"12 eV": 0.0699, "15 eV": 1.31, "20 eV": 3.81, "30 eV": 7.1, "50 eV": 9.97, "70 eV": 10.8, "100 eV": 10.8, "200 eV": 8.89, "500 eV": 5.38, "1000 eV": 3.31}, "its_peak": {"eV": 82, "Å²": 10.9}, "BEB_rate_coefficient_for_Maxwellian_electrons_m³_per_s": {"kT = 2 eV": 1.7e-16, "kT = 3 eV": 1.7e-15, "kT = 5 eV": 1.3e-14, "kT = 10 eV": 7.1e-14}, "agreement": "Its first level, at 11.28 eV, is 1% above ωB97M-V's vertical ionisation energy. Its peak is 15% above that on Hartree–Fock's levels, and its rate at kT = 3 eV is 44% above theirs."}, "in_ωB97M-V": {"dipole_moment_D": 4.14, "mean_polarisability_Å³": 8.12}, "atoms_in_ωB97X-D3(BJ)_Å": "Nb 0.000 0.000 0.000; O -0.296 1.169 -1.194; O -1.072 0.297 1.281; Cl 2.231 -0.352 0.579", "notes_on_the_results": {"doubts": ["In the reference determinant of B2GP-PLYP-D3(BJ), NbO2Cl⁺ at the neutral's structure is a mixture of spins (⟨S²⟩ is 0.92, against 0.75 for a pure doublet), which makes B2GP-PLYP-D3(BJ) less sure."]}, "run_times": ["ωB97X-D3(BJ) relaxations of a neutral species, with its vibrations, and its single points in four functionals and with spin–orbit coupling, and its ions at that structure, its Hartree–Fock orbitals and its dipole in small fields, in PySCF (4 atoms): 343 s on 4 vCPUs (AMD EPYC).", "ωB97X-D3(BJ) single points of a neutral and its cation, with the neutral's Hartree–Fock orbitals and G0W0 levels, in PySCF (4 atoms): 28 s on 4 vCPUs (Intel Xeon)."]}